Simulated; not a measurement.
{"formula": "KCaSbI6", "space_group": "P312", "property": "effective masses", "method": {"name": "r²SCAN+rVV10 without spin–orbit coupling or phonons, as the bare bands' conductivity masses, averaged over each edge's carriers at 300 K", "program": "The DFT code and BoltzTraP2 26.3.1", "known_error": "We have no test on bands as narrow as its holes', whose masses depend strongly on the functional, and whose real carriers often hop as small polarons, while in our tests the electrons' masses of 12 semiconductors were 8% off HSE06's."}, "notes": ["A carrier's mass is the harmonic mean over directions.", "The distance to the next band is the least at one k-point, among the states within 0.1 eV of the edge.", "Spin–orbit coupling on its heavy atoms can change the masses markedly.", "Coordinates of k are in the reciprocal axes of the conventional cell.", "The remaining notes are on the crystal's structure and ground state.", "The gap of a halide in r²SCAN+rVV10 is typically 25 to 35% too narrow, by our tests.", "With spin–orbit coupling a gap in r²SCAN+rVV10 is usually too narrow, so it needn't be nearer the real one than the gap without."], "structure": {"cell": {"a": 7.86, "c": 7.392}, "sites": [["K", "1a", 0, 0, 0], ["Ca", "1d", "1/3", "2/3", 0.5], ["Sb", "1f", "2/3", "1/3", 0.5], ["I", "6l", 0.3688, 0.0078, 0.7404]], "relaxed_in": "r²SCAN+rVV10", "starting_structure": "a calculated one from the Alexandria database"}, "values": {"electron_mass_mₑ": 1.1, "electron_masses_by_direction_mₑ": {"in the ab plane": 1.5, "along c": 0.77}, "electron_density_of_states_mass_mₑ": 2.6, "effective_density_of_conduction_states_at_300_K_per_cm3": 1.1e+20, "conduction_bottom_at": "near k = (0.33, 0.32, 0.22)", "distance_to_the_next_conduction_band_eV": 0.1, "hole_mass_mₑ": 3.8, "hole_masses_by_direction_mₑ": {"in the ab plane": 5.7, "along c": 2.3}, "hole_density_of_states_mass_mₑ": 10, "effective_density_of_valence_states_at_300_K_per_cm3": 8.1e+20, "valence_top_at": "near k = (0.33, 0.32, 0.22)", "distance_to_the_next_valence_band_eV": 0.22}, "ground_state": {"method": "r²SCAN+rVV10", "program": "dft", "energy_above_hull_meV_per_atom": 33, "magnetic_order": "none"}, "run_times": {"this_property": ["r²SCAN+rVV10 single point with band energies, 2 runs (9 atoms, 3×3×3 k-mesh): 12 s (bands at 2 k-points) and 26 s (bands at 24 k-points) on 4 vCPUs (Intel Xeon).", "r²SCAN+rVV10 single point with band energies, 4 runs (9 atoms, 3×3×3 k-mesh): from 38 s (bands at 249 k-points) to 57 s (bands at 320 k-points) on 16 vCPUs (Intel Xeon), summing to 3.2 min.", "BoltzTraP2, band interpolation and Boltzmann transport (9 atoms, 7 bands, 387 irreducible k-points): 5 s on 4 vCPUs (Intel Xeon).", "Together these used 54 vCPU-minutes."]}}